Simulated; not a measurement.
{"formula": "Na3LaNd2S6", "space_group": "C2/m", "property": "orbital make-up of the electronic states", "method": {"name": "r²SCAN+rVV10, with Löwdin's projections of the states", "program": "our DFT code", "known_error": "In our tests on 61 crystals, our DFT code and VASP agreed within 0.05 eV on a centre and 1 point on a share nine times in ten, but another choice of orbitals often changes a share by 10 to 60% of itself, and typically moves a centre by 0.1 eV, or by 0.3 for an early metal's d and 0.7 for a metal's p."}, "notes": ["Our DFT code projects the states on free atoms' orbitals, made orthogonal by Löwdin's method, and our own script averages over energy, so counts and shares are approximate.", "A shell's centre is the mean energy of the middle 80% of its filled states, over all its element's atoms, and its marks are the means around their 10% and 90% points. Its count includes its share of the bonds, so a formally empty shell has one too.", "The shares of the highest filled and the lowest empty state are means over any states that are degenerate with them. Those within 0.3 eV can differ, since a flatter band nearby can outweigh that state.", "The rest of the states lies in shells that aren't named, such as most elements' outer s, or in no orbital, as between the atoms. Most metals' empty p shells aren't projected on, so their neighbours' counts and shares take in part of that weight.", "The d shells of La and Nd are wide enough to take in part of the neighbours' states, so their weight in the filled states can be too high.", "The f shell of La is empty in the free atom, so its count is mixed in from other states, and its weight in the filled states depends much on the projection.", "The remaining notes are on the crystal's structure and ground state.", "Nd is calculated as trivalent, with its 4f electrons held in the core, so their moment and levels are left out. Its PAW file is pslibrary's, regenerated with an added f projector that was set by agreement with VASP.", "The gap in r²SCAN+rVV10 is usually too narrow, but the 4f levels that are left out, above all Pr's and Tb's, can really lie inside a wide gap, and make the real one narrower still."], "structure": {"cell": {"a": 7.172, "b": 12.424, "c": 6.997, "beta": 109.98}, "sites": [["Na", "2a", 0, 0, 0], ["Na", "4g", 0, 0.333, 0], ["La", "2d", 0, 0.5, 0.5], ["Nd", "4h", 0, 0.1667, 0.5], ["S", "4i", 0.2422, 0, 0.7387], ["S", "8j", 0.248, 0.3313, 0.7379]], "relaxed_in": "r²SCAN+rVV10", "starting_structure": "a calculated one from the Alexandria database"}, "values": {"filled_shells": {"La 5d": {"electrons_per_atom": 1.8, "centre_eV": null, "lower_mark_eV": null, "upper_mark_eV": -0.9}, "La 4f": {"electrons_per_atom": 0.2, "centre_eV": -0.79, "lower_mark_eV": -3.9, "upper_mark_eV": -0.2}, "Nd 5d": {"electrons_per_atom": 1.8, "centre_eV": null, "lower_mark_eV": null, "upper_mark_eV": -0.9}, "S 3p": {"electrons_per_atom": 4.9, "centre_eV": -1.26, "lower_mark_eV": -2.3, "upper_mark_eV": -0.4}}, "shares_within_0.3_eV_of_the_valence_band_top_percent": {"S 3p": 94, "La 4f": 2, "Nd 5d": 1, "La 5d": 1, "the rest": 2}, "shares_within_0.3_eV_of_the_conduction_band_bottom_percent": {"Nd 5d": 54, "La 5d": 24, "S 3p": 10, "La 4f": 1, "the rest": 10}, "shares_of_the_highest_filled_state_percent": {"S 3p": 96, "La 4f": 3, "the rest": 2}, "shares_of_the_lowest_empty_state_percent": {"Nd 5d": 56, "La 5d": 26, "S 3p": 9, "the rest": 10}}, "ground_state": {"method": "r²SCAN+rVV10", "program": "our DFT code", "energy_above_hull_meV_per_atom": 1, "magnetic_order_without_4f_moments": "none"}, "notes_on_the_results": {"notes": ["Part of La 5d lies far down, among the s bands, which pull its lower mark down to −11.0 eV, and can pull its centre too, which comes out at −2.63 eV, so neither is given as a value.", "Part of Nd 5d lies far down, among the s bands, which pull its lower mark down to −10.5 eV, and can pull its centre too, which comes out at −2.53 eV, so neither is given as a value.", "Energies are from the valence-band top, and states are counted down to −12 eV, or −17 for La 5d, Nd 5d and S 3p. A shell may have gaps between its marks, so its centre is a mean and needn't be a level. Weight in a distant band can pull a mark far out, and the centre too."]}, "run_times": {"this_property": ["Our DFT code, r²SCAN+rVV10 single point with density of states (12 atoms, 100 k-points, 900-point k-mesh for the density of states): 36 s on 16 vCPUs (Intel Xeon)."]}}